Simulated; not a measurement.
{"formula": "CuC8H16S4Br", "space_group": "I4", "property": "electric field gradients and quadrupole couplings", "method": {"name": "r²SCAN+rVV10", "program": "dft", "known_error": "In our tests on 74 crystals, 83 quadrupole couplings of various elements lay typically 10% from the measured ones, and within 25% four times in five, though small ones can be far off."}, "notes": ["The gradients are for atoms at rest. Vzz is the tensor's principal value of largest size. A coupling is the size of eQVzz/h, for the isotope's tabulated quadrupole moment Q (Stone, IAEA, INDC(NDS)-0833, 2021). A site's number counts its element's sites in the structure's order.", "Our tests had no ²H. Where water or a CH₃, NH₃ or NH₄ group turns, a measured coupling is an average, and can be far smaller.", "The remaining notes are on the crystal's structure and ground state.", "r²SCAN binds monovalent Cu in halides too weakly against divalent Cu and the metal, by 0.3 to 0.5 eV for each Cu atom in our tests against measurement. So it makes the real CuCl, CuBr and CuI unstable, and halides with less Cu too stable.", "r²SCAN+rVV10 puts Cu's and Ag's filled d levels too high, so such a compound's gap is typically 0.6 to 1.1 eV too narrow, and can close."], "values": {"sites": {"Cu": {"Vzz_1e21_V_per_m2": 0.61, "asymmetry": 0.0, "Vzz_axis": "along c (towards a neighbouring Br)", "isotope": "63Cu", "quadrupole_coupling_size_MHz": 3.22, "highest_NQR_line_MHz": 1.61}, "C1": {"Vzz_1e21_V_per_m2": 2.52, "asymmetry": 0.48}, "C2": {"Vzz_1e21_V_per_m2": 2.46, "asymmetry": 0.44}, "H1": {"Vzz_1e21_V_per_m2": 2.74, "asymmetry": 0.03, "isotope": "2H", "quadrupole_coupling_size_MHz": 0.189, "highest_NQR_line_MHz": 0.143}, "H2": {"Vzz_1e21_V_per_m2": 2.67, "asymmetry": 0.03, "isotope": "2H", "quadrupole_coupling_size_MHz": 0.184, "highest_NQR_line_MHz": 0.139}, "H3": {"Vzz_1e21_V_per_m2": 2.7, "asymmetry": 0.03, "isotope": "2H", "quadrupole_coupling_size_MHz": 0.186, "highest_NQR_line_MHz": 0.141}, "H4": {"Vzz_1e21_V_per_m2": 2.67, "asymmetry": 0.03, "isotope": "2H", "quadrupole_coupling_size_MHz": 0.184, "highest_NQR_line_MHz": 0.139}, "S": {"Vzz_1e21_V_per_m2": -22.5, "asymmetry": 0.69, "isotope": "33S", "quadrupole_coupling_size_MHz": 37.7, "highest_NQR_line_MHz": 20.3}, "Br": {"Vzz_1e21_V_per_m2": 18.4, "asymmetry": 0.0, "isotope": "79Br", "quadrupole_coupling_size_MHz": 138, "highest_NQR_line_MHz": 68.8}}}, "structure": {"cell": {"a": 8.629, "c": 8.153}, "sites": [["Cu", "2a", 0, 0, 0.0127], ["C", "8c", 0.118, 0.3185, 0.2223], ["C", "8c", 0.1832, 0.7865, 0.285], ["H", "8c", 0.0864, 0.3935, 0.3248], ["H", "8c", 0.1165, 0.8493, 0.3779], ["H", "8c", 0.1112, 0.6855, 0.6369], ["H", "8c", 0.1793, 0.2708, 0.8377], ["S", "8c", 0.057, 0.7363, 0.1151], ["Br", "2a", 0, 0, 0.7102]], "relaxed_in": "r²SCAN+rVV10", "starting_structure": "a measured one from the Crystallography Open Database"}, "ground_state": {"method": "r²SCAN+rVV10", "program": "dft", "energy_above_hull_meV_per_atom": 66, "magnetic_order": "none"}, "notes_on_the_results": {"notes": ["By Löwdin's projections, Cu's d orbitals hold 9.85 electrons, and dxy + dx²−y² − (dxz + dyz)/2 − dz² is −0.02, with z along the axis of Vzz. These counts move charge from anions to cations, so they compare only between sites with like neighbours, and to about 0.03 electron. A positive imbalance makes Vzz more positive, but uneven p orbitals, which aren't counted, often outweigh it."]}, "run_times": {"this_property": ["r²SCAN+rVV10 single point with electric field gradients (30 atoms, 5×5×5 k-mesh): 14 s on 16 vCPUs (Intel Xeon).", "r²SCAN+rVV10 single point (30 atoms, 5×5×5 k-mesh): 8 s on 16 vCPUs (AMD EPYC).", "Together these used 5.9 vCPU-minutes."]}}